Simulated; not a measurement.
{"formula": "Ge3N4", "space_group": "Fd-3m", "property": "the elastic constants, and the bulk, shear and Young's moduli", "method": {"name": "small strains, starting from the crystal as relaxed in rVV10", "program": "VASP 6.6.1", "run_in": "rVV10", "as_run": ["VASP strained the relaxed crystal, in rVV10."], "in_general": "The cell is strained slightly along each independent direction, its atoms are relaxed, and the elastic constants are read from the stresses, in the ground state's own method and magnetic order. The moduli are Hill's means for a dense polycrystal at 0 K. They say how a perfect crystal gives at first, and nothing of when it yields or breaks. Our DFT code, VASP or ABINIT gives the forces and stresses, and our own scripts fit the constants to them. Outside our DFT code they also relax the atoms, and they correct VASP's stress for its cutoff."}, "notes": ["VASP strained the relaxed crystal, in rVV10."], "structure": {"origin_choice": 2, "cell": {"a": 8.385}, "sites": [["Ge", "8a", 0.125, 0.125, 0.125], ["Ge", "16d", 0.5, 0.5, 0.5], ["N", "32e", 0.2583, 0.2583, 0.2583]], "relaxed_in": "rVV10", "starting_structure": "a calculated one from the Materials Project"}, "values": {"bulk_modulus_in_GPa": 196, "shear_modulus_in_GPa": 149, "Young's_modulus_in_GPa": 356}, "notes_on_the_results": {"notes": ["Elastic constants in GPa (atoms relaxed under strains of about 1%): C₁₁ = 321, C₁₂ = 133, C₄₄ = 202.", "A polycrystal, by Hill's mean: bulk modulus 196 GPa, shear modulus 149 GPa, Young's modulus 356 GPa, Poisson's ratio 0.20."]}, "run_times": {"this_calculation": ["The learned potential PET-OMat, finite-difference Hessian to precondition DFT's relaxation, 2 runs (14 atoms): 9 s each on 4 vCPUs (AMD EPYC).", "VASP, rVV10 relaxation in a fixed cell for the elastic constants, 2 runs (14 atoms, 5×5×5 k-mesh, 3 steps): 2.6 to 2.8 min each on 16 vCPUs (Intel Xeon).", "Together these used 88 vCPU-minutes."]}}